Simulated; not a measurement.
{"formula": "Y2FeIrSi2", "space_group": "P-4m2", "property": "electric field gradients and quadrupole couplings", "method": {"name": "r²SCAN", "program": "dft", "known_error": "These runs use the DFT code's usual PAW data, as the ground state did."}, "notes": ["The gradients are for atoms at rest. Vzz is the tensor's principal value of largest size. A coupling is the size of eQVzz/h, for the isotope's tabulated quadrupole moment Q (Stone, IAEA, INDC(NDS)-0833, 2021).", "Spin–orbit coupling is left out, which can move the gradients at and beside Ir. In our tests it moved some heavy elements' by next to nothing, and Bi's in Bi₂Se₃ by over half.", "The remaining notes are on the crystal's structure and ground state.", "r²SCAN puts the magnetic metals Cr, Fe and Co too low in energy beside many of their compounds, so one that has been made can seem unstable, most of all where that element is among its competing phases.", "r²SCAN can give a metal moments that are too large, or that the real one lacks, and can choose the wrong order."], "caution": "Some of these results are doubtful; see the notes after them.", "structure": {"cell": {"a": 4.069, "c": 6.66}, "sites": [["Y", "2g", 0, 0.5, 0.3233], ["Fe", "1a", 0, 0, 0], ["Ir", "1b", 0.5, 0.5, 0], ["Si", "2g", 0, 0.5, 0.8096]], "relaxed_in": "r²SCAN", "starting_structure": "a calculated one, made by putting other elements into a structure from the Materials Project or the Crystallography Open Database and relaxing it with the learned potential PET-OMat"}, "values": {"sites": {"Y": {"Vzz_1e21_V_per_m2": -1.54, "asymmetry": 0.5}, "Fe": {"Vzz_1e21_V_per_m2": -0.78, "asymmetry": 0.41}, "Ir": {"Vzz_1e21_V_per_m2": 7.76, "asymmetry": 0.07, "Vzz_axis": "along c", "isotope": "191Ir", "quadrupole_coupling_size_MHz": 153, "highest_NQR_line_MHz": 76.6}, "Si": {"Vzz_1e21_V_per_m2": -0.18, "asymmetry": 0.21}}}, "ground_state": {"method": "r²SCAN", "program": "dft", "energy_above_hull_meV_per_atom": 76, "magnetic_order": "ferrimagnetic", "kind_of_order_is_decided_in_this_method": false}, "notes_on_the_results": {"notes": ["Among the atoms of Ir, Vzz lies along 2 different directions.", "By Löwdin's projections in the DFT code, Ir's d orbitals hold 8.09 electrons, and dxy + dx²−y² − (dxz + dyz)/2 − dz² is −0.09, with z along the axis of Vzz. These counts move charge from anions to cations, so they compare only between sites with like neighbours, and to about 0.03 electron. A positive imbalance makes Vzz more positive, but uneven p orbitals, which aren't counted, often outweigh it.", "The gradient at Ir is less sure than the known error says.", "At Y, Fe and Si, a coarser mesh of k-points may change the gradient by up to a quarter, or by 0.04 × 10²¹ V/m² where it is small.", "The gradients are those of the magnetic state, whose order, uneven filling of the orbitals or slight distortion can give a site a gradient or an asymmetry that the structure's symmetry forbids. Where it makes a site's atoms differ, the largest is given. Vzz runs from −1.54 to −1.06 at Y, from −0.78 to −0.14 at Fe and from −0.18 to −0.07 at Si. An NQR line leaves out the hyperfine field of that order, which would split it."]}, "run_times": {"this_property": ["r²SCAN single point with electric field gradients (12 atoms, 832 k-points, spin-polarised): 1.8 min on 16 vCPUs (Intel Xeon).", "r²SCAN single point with electric field gradients on a coarser k-mesh as a check (12 atoms, 400 k-points, spin-polarised): 4.5 min on 4 vCPUs (Intel Xeon).", "r²SCAN single point (12 atoms, 400 k-points, spin-polarised): 77 s on 16 vCPUs (AMD EPYC).", "Together these used 67 vCPU-minutes."]}}